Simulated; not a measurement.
{"material": "W(110) on MgSiN₂(010) (β-NaFeO₂ structure)", "family": "metal films on covalent crystals", "design": {"metal": "W(110)", "substrate": "MgSiN2(010)"}, "interface": "W(110) on MgSiN₂(010) (β-NaFeO₂ structure)", "metal_structure": "bcc", "model": "A clean film on a clean face, at 0 K. It is strained to a common cell with at least six of its atoms to a layer, and never to a smaller one or a multiple of that, even where the two lattices match, so it usually meets the face at many different sites. The work of adhesion is the work to part them, or twice the metal's surface energy if that is less. The contact angle follows from it by the Young–Dupré equation.", "method": "r²SCAN+rVV10 with PAW at 450 eV, in the DFT code. The learned potential PET-MAD searched for the face's reconstruction and the film's placing, and DFT relaxed the lowest that it found, with the ceramic's lower half held and the film's outer layers rigid. There is no dipole correction. Each material's crystal and surface energy, and an insulator's band edges, were calculated once beforehand, and aren't among this design's timed runs.", "check_against_measurements": {"summary": "This method failed its check. The work of adhesion was compared with published wetting, mostly read at second hand. Nearly all is of liquid drops, whose works were divided by 0.78, the median ratio of the liquids' measured tensions to the calculated surface energies. On 27 pairs, changes were 0.65 J/m² off, where 0.45 was allowed and predicting none gives 0.61, and the values were 0.7 J/m² too high on average, perhaps because the measured faces were oxidised. Changes of metal on one crystal were 0.44 off, against 0.70, and changes of crystal 0.92, against 0.36. The angle was not scored, and the height and the barrier are unchecked. Only six of the listed crystals were compared, and no film of Sb, Bi or a compound.", "properties": {}}, "work_of_adhesion_J_per_m2": 2.46, "work_to_part_J_per_m2": 2.46, "work_to_part_before_sides_relax_J_per_m2": 3.66, "work_to_part_by_PET_MAD_J_per_m2": 1.83, "given_back_as_sides_relax_J_per_m2": {"film": 0.33, "ceramic": 0.87}, "contact_angle_degrees": 112, "metal_surface_energy_J_per_m2": 3.91, "ceramic_surface_energy_mean_of_both_faces_J_per_m2": 2.35, "first_layer_above_highest_ceramic_atom_angstrom": 1.89, "first_layer_to_nearest_ceramic_atom": {"W–N": {"least_angstrom": 2.06, "mean_angstrom": 2.53, "film_atoms": 11, "film_atoms_near_the_least": 5, "near_means_within_angstrom": 0.35}, "W–Si": {"least_angstrom": 2.47, "mean_angstrom": 3.0, "film_atoms": 11, "film_atoms_near_the_least": 5, "near_means_within_angstrom": 0.35}, "W–Mg": {"least_angstrom": 2.6, "mean_angstrom": 3.11, "film_atoms": 11, "film_atoms_near_the_least": 5, "near_means_within_angstrom": 0.35}}, "in_the_top_angstrom_of_a_cell_of_the_bare_face": "2 N, 1 Mg and 1 Si", "area_angstrom2": 78.6, "film_principal_strains": [0.0073, 0.004], "angle_as_laid_between_film_shortest_in_plane_bond_and_face_shortest_repeat_degrees": 10.0, "k_mesh": [5, 2, 1], "electron_barrier_with_HSE06_edges_eV": 2.82, "ceramic_HSE06_gap_on_its_mesh_eV": 5.58, "barrier_range_over_the_middle_atoms_eV": 0.34, "barrier_definition": "The bulk's HSE06 conduction edge, lined up on the electrostatic potential at the slab's middle atoms, less the slab's r²SCAN+rVV10 Fermi level. The range is the span of those atoms' line-ups. That span is between single sites of a thin, relaxed slab, and isn't the mean's error. In 173 test designs the innermost atoms alone moved the mean by at most about 0.25 eV.", "bulk_HSE06_and_r2SCAN_edges_seconds_on_16_CPUs": 57, "crystals": ["MgSiN₂ is indexed in Pna21, with a = 5.263 Å, b = 6.444 Å, c = 4.979 Å, as DFT relaxed it. It started from the Materials Project's entry mp-3677, which PET-MAD relaxed first."], "structure_relaxed_by_PET_MAD": {"cell_angstrom": [[0.0, 5.263, 0.0], [-14.936, 0.0, 0.0], [0.0, 0.0, 31.367]], "elements": ["N", "N", "N", "Si", "Si", "Si", "Mg", "Mg", "Mg", "N", "N", "N", "N", "N", "N", "Mg", "Mg", "Mg", "Si", "Si", "Si", "N", "N", "N", "N", "N", "N", "Si", "Si", "Si", "Mg", "Mg", "Mg", "N", "N", "N", "N", "N", "N", "Mg", "Mg", "Mg", "Si", "Si", "Si", "N", "N", "N", "N", "N", "N", "Si", "Si", "Si", "Mg", "Mg", "Mg", "N", "N", "N", "N", "N", "N", "Mg", "Mg", "Mg", "Si", "Si", "Si", "N", "N", "N", "N", "N", "N", "Si", "Si", "Si", "Mg", "Mg", "Mg", "N", "N", "N", "N", "N", "N", "Mg", "Mg", "Mg", "Si", "Si", "Si", "N", "N", "N", "W", "W", "W", "W", "W", "W", "W", "W", "W", "W", "W", "W", "W", "W", "W", "W", "W", "W", "W", "W", "W", "W", "W", "W", "W", "W", "W", "W", "W", "W", "W", "W", "W", "W", "W", "W", "W", "W", "W", "W", "W", "W", "W", "W"], "positions_angstrom": [[-7.94, 3.154, 5.5], [-2.961, 3.154, 5.5], [-12.918, 3.154, 5.5], [-7.386, 4.611, 5.992], [-2.408, 4.611, 5.992], [-12.365, 4.611, 5.992], [-4.986, 3.083, 5.652], [-0.007, 3.083, 5.652], [-9.965, 3.083, 5.652], [-5.761, 4.98, 5.897], [-0.783, 4.98, 5.897], [-10.74, 4.98, 5.897], [-8.246, 0.272, 7.119], [-3.268, 0.272, 7.119], [-13.225, 0.272, 7.119], [-7.518, 2.146, 7.232], [-2.54, 2.146, 7.232], [-12.497, 2.146, 7.232], [-9.979, 0.374, 7.292], [-5.001, 0.374, 7.292], [-0.022, 0.374, 7.292], [-5.424, 2.058, 7.475], [-0.446, 2.058, 7.475], [-10.403, 2.058, 7.475], [-5.425, 4.689, 8.716], [-0.446, 4.689, 8.716], [-10.403, 4.689, 8.716], [-9.954, 2.996, 8.892], [-4.976, 2.996, 8.892], [-14.933, 2.996, 8.892], [-7.534, 4.809, 8.953], [-2.556, 4.809, 8.953], [-12.513, 4.809, 8.953], [-8.224, 2.875, 9.087], [-3.245, 2.875, 9.087], [-13.203, 2.875, 9.087], [-5.738, 2.374, 10.322], [-0.759, 2.374, 10.322], [-10.716, 2.374, 10.322], [-5.038, 0.445, 10.502], [-0.06, 0.445, 10.502], [-10.017, 0.445, 10.502], [-7.467, 2.261, 10.52], [-2.489, 2.261, 10.52], [-12.446, 2.261, 10.52], [-7.914, 0.573, 10.713], [-2.935, 0.573, 10.713], [-12.893, 0.573, 10.713], [-7.909, 3.2, 11.937], [-2.93, 3.21, 11.938], [-12.89, 3.208, 11.937], [-7.473, 4.889, 12.131], [-2.486, 4.901, 12.125], [-12.445, 4.896, 12.133], [-5.044, 3.077, 12.142], [-0.064, 3.089, 12.138], [-10.023, 3.051, 12.146], [-5.744, 5.017, 12.32], [-0.758, 5.033, 12.302], [-10.713, 4.986, 12.329], [-8.226, 0.219, 13.584], [-3.249, 0.261, 13.557], [-13.197, 0.269, 13.566], [-7.553, 2.173, 13.721], [-2.541, 2.192, 13.73], [-12.5, 2.203, 13.733], [-9.962, 0.314, 13.765], [-4.973, 0.379, 13.727], [-14.928, 0.401, 13.714], [-5.432, 2.061, 13.97], [-0.448, 2.082, 13.964], [-10.39, 2.008, 13.954], [-5.413, 4.689, 15.136], [-0.484, 4.723, 15.08], [-10.415, 4.604, 15.183], [-9.997, 2.914, 15.4], [-4.943, 3.022, 15.354], [-0.004, 3.083, 15.336], [-7.513, 4.794, 15.413], [-2.558, 4.805, 15.394], [-12.527, 4.858, 15.453], [-8.246, 2.862, 15.578], [-3.237, 2.879, 15.571], [-13.226, 2.929, 15.55], [-5.704, 2.418, 16.796], [-0.747, 2.606, 16.825], [-10.827, 2.105, 16.707], [-5.024, 0.469, 16.818], [-0.287, 0.503, 16.797], [-9.904, 0.326, 16.908], [-7.415, 2.231, 16.93], [-2.488, 2.302, 17.05], [-12.527, 2.203, 16.958], [-7.81, 0.554, 17.284], [-2.741, 0.56, 17.24], [-13.174, 0.569, 17.186], [-17.903, 8.271, 19.387], [-16.516, 5.716, 19.244], [-15.26, 8.536, 18.898], [-20.493, 7.85, 18.986], [-19.156, 5.416, 19.291], [-23.277, 7.253, 19.21], [-21.866, 4.952, 19.107], [-25.895, 6.898, 19.204], [-24.65, 9.651, 19.382], [-28.718, 6.262, 19.142], [-27.337, 9.225, 19.082], [-17.117, 9.682, 21.455], [-15.783, 7.281, 21.372], [-14.43, 4.881, 21.384], [-19.892, 9.209, 21.431], [-18.534, 6.807, 21.459], [-22.537, 8.708, 21.381], [-21.235, 6.332, 21.367], [-25.319, 8.241, 21.409], [-23.941, 5.833, 21.441], [-28.042, 7.78, 21.335], [-26.69, 5.392, 21.404], [-17.836, 8.24, 23.632], [-16.478, 5.848, 23.632], [-15.12, 8.719, 23.632], [-20.552, 7.762, 23.632], [-19.194, 5.369, 23.632], [-23.267, 7.283, 23.632], [-21.91, 4.891, 23.632], [-25.983, 6.805, 23.632], [-24.625, 9.676, 23.632], [-28.699, 6.326, 23.632], [-27.341, 9.197, 23.632], [-17.157, 9.676, 25.867], [-15.799, 7.283, 25.867], [-14.441, 4.891, 25.867], [-19.873, 9.197, 25.867], [-18.515, 6.805, 25.867], [-22.588, 8.719, 25.867], [-21.23, 6.326, 25.867], [-25.304, 8.24, 25.867], [-23.946, 5.848, 25.867], [-28.02, 7.762, 25.867], [-26.662, 5.369, 25.867]]}, "structure_relaxed_by_DFT": {"cell_angstrom": [[0.0, 5.263, 0.0], [-14.936, 0.0, 0.0], [0.0, 0.0, 31.367]], "elements": ["N", "N", "N", "Si", "Si", "Si", "Mg", "Mg", "Mg", "N", "N", "N", "N", "N", "N", "Mg", "Mg", "Mg", "Si", "Si", "Si", "N", "N", "N", "N", "N", "N", "Si", "Si", "Si", "Mg", "Mg", "Mg", "N", "N", "N", "N", "N", "N", "Mg", "Mg", "Mg", "Si", "Si", "Si", "N", "N", "N", "N", "N", "N", "Si", "Si", "Si", "Mg", "Mg", "Mg", "N", "N", "N", "N", "N", "N", "Mg", "Mg", "Mg", "Si", "Si", "Si", "N", "N", "N", "N", "N", "N", "Si", "Si", "Si", "Mg", "Mg", "Mg", "N", "N", "N", "N", "N", "N", "Mg", "Mg", "Mg", "Si", "Si", "Si", "N", "N", "N", "W", "W", "W", "W", "W", "W", "W", "W", "W", "W", "W", "W", "W", "W", "W", "W", "W", "W", "W", "W", "W", "W", "W", "W", "W", "W", "W", "W", "W", "W", "W", "W", "W", "W", "W", "W", "W", "W", "W", "W", "W", "W", "W", "W"], "positions_angstrom": [[-7.94, 3.154, 5.5], [-2.961, 3.154, 5.5], [-12.918, 3.154, 5.5], [-7.386, 4.611, 5.992], [-2.408, 4.611, 5.992], [-12.365, 4.611, 5.992], [-4.986, 3.083, 5.652], [-0.007, 3.083, 5.652], [-9.965, 3.083, 5.652], [-5.761, 4.98, 5.897], [-0.783, 4.98, 5.897], [-10.74, 4.98, 5.897], [-8.246, 0.272, 7.119], [-3.268, 0.272, 7.119], [-13.225, 0.272, 7.119], [-7.518, 2.146, 7.232], [-2.54, 2.146, 7.232], [-12.497, 2.146, 7.232], [-9.979, 0.374, 7.292], [-5.001, 0.374, 7.292], [-0.022, 0.374, 7.292], [-5.424, 2.058, 7.475], [-0.446, 2.058, 7.475], [-10.403, 2.058, 7.475], [-5.425, 4.689, 8.716], [-0.446, 4.689, 8.716], [-10.403, 4.689, 8.716], [-9.954, 2.996, 8.892], [-4.976, 2.996, 8.892], [-14.933, 2.996, 8.892], [-7.534, 4.809, 8.953], [-2.556, 4.809, 8.953], [-12.513, 4.809, 8.953], [-8.224, 2.875, 9.087], [-3.245, 2.875, 9.087], [-13.203, 2.875, 9.087], [-5.738, 2.374, 10.322], [-0.759, 2.374, 10.322], [-10.716, 2.374, 10.322], [-5.038, 0.445, 10.502], [-0.06, 0.445, 10.502], [-10.017, 0.445, 10.502], [-7.467, 2.261, 10.52], [-2.489, 2.261, 10.52], [-12.446, 2.261, 10.52], [-7.914, 0.573, 10.713], [-2.935, 0.573, 10.713], [-12.893, 0.573, 10.713], [-7.907, 3.198, 11.936], [-2.929, 3.207, 11.94], [-12.894, 3.21, 11.934], [-7.467, 4.886, 12.128], [-2.482, 4.899, 12.127], [-12.442, 4.897, 12.131], [-5.037, 3.076, 12.137], [-0.06, 3.092, 12.13], [-10.014, 3.055, 12.131], [-5.736, 5.012, 12.311], [-0.753, 5.031, 12.3], [-10.709, 4.982, 12.31], [-8.219, 0.217, 13.576], [-3.242, 0.256, 13.56], [-13.19, 0.279, 13.561], [-7.546, 2.165, 13.718], [-2.533, 2.188, 13.738], [-12.49, 2.215, 13.732], [-9.958, 0.317, 13.742], [-4.968, 0.376, 13.721], [-14.923, 0.408, 13.71], [-5.43, 2.058, 13.955], [-0.44, 2.089, 13.942], [-10.382, 2.011, 13.914], [-5.42, 4.685, 15.122], [-0.484, 4.731, 15.078], [-10.418, 4.607, 15.143], [-9.991, 2.916, 15.361], [-4.95, 3.017, 15.345], [0.006, 3.082, 15.323], [-7.51, 4.772, 15.4], [-2.555, 4.794, 15.416], [-12.516, 4.889, 15.459], [-8.246, 2.851, 15.554], [-3.244, 2.868, 15.564], [-13.214, 2.962, 15.524], [-5.732, 2.407, 16.772], [-0.748, 2.56, 16.783], [-10.809, 2.113, 16.66], [-5.027, 0.465, 16.809], [-0.257, 0.484, 16.804], [-9.928, 0.322, 16.874], [-7.442, 2.21, 16.924], [-2.48, 2.294, 17.047], [-12.504, 2.289, 16.957], [-7.824, 0.513, 17.271], [-2.789, 0.55, 17.274], [-13.14, 0.646, 17.212], [-17.908, 8.252, 19.362], [-16.529, 5.715, 19.234], [-15.301, 8.569, 18.942], [-20.501, 7.839, 18.975], [-19.191, 5.399, 19.275], [-23.304, 7.27, 19.204], [-21.867, 4.946, 19.097], [-25.926, 6.896, 19.172], [-24.673, 9.675, 19.352], [-28.732, 6.271, 19.132], [-27.362, 9.223, 19.084], [-17.144, 9.682, 21.42], [-15.8, 7.278, 21.364], [-14.456, 4.876, 21.343], [-19.921, 9.195, 21.402], [-18.56, 6.796, 21.419], [-22.564, 8.712, 21.359], [-21.263, 6.323, 21.335], [-25.336, 8.244, 21.375], [-23.971, 5.831, 21.405], [-28.062, 7.775, 21.319], [-26.707, 5.398, 21.376], [-17.857, 8.235, 23.602], [-16.499, 5.843, 23.602], [-15.141, 8.714, 23.602], [-20.573, 7.757, 23.602], [-19.215, 5.364, 23.602], [-23.288, 7.278, 23.602], [-21.93, 4.886, 23.602], [-26.004, 6.8, 23.602], [-24.646, 9.671, 23.602], [-28.72, 6.321, 23.602], [-27.362, 9.192, 23.602], [-17.178, 9.671, 25.837], [-15.82, 7.278, 25.837], [-14.462, 4.886, 25.837], [-19.894, 9.192, 25.837], [-18.536, 6.8, 25.837], [-22.609, 8.714, 25.837], [-21.252, 6.321, 25.837], [-25.325, 8.235, 25.837], [-23.967, 5.843, 25.837], [-28.041, 7.757, 25.837], [-26.683, 5.364, 25.837]]}, "run_times": ["search of a film's placings with PET-MAD (140 atoms): 86 s on 16 vCPUs (AMD EPYC).", "r²SCAN+rVV10 relaxation of a slab, 5 runs (44 to 140 atoms): 40 to 626 s each on 16 vCPUs (AMD EPYC, Intel Xeon).", "r²SCAN+rVV10 levels of a slab (140 atoms): 121 s on 16 vCPUs (Intel Xeon)."]}